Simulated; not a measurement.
{"formula": "Y2NiIn8", "space_group": "P4/mmm", "property": "plasma frequency and Fermi velocity", "method": {"name": "r²SCAN", "program": "The DFT code and BoltzTraP2 26.3.1", "known_error": "In our tests on 28 metals, its plasma frequencies missed the measured ones by 13% in the median and were mostly too high, most of all in the magnets Fe and FeSn, at 1.7 and 2.6 times the measured."}, "notes": ["BoltzTraP2 interpolated the bands from 3528 irreducible k-points. The sums over the Fermi surface are at 300 K, without spin–orbit coupling. The plasma frequency is Drude's, unscreened. All electrons are taken to have one mean free path λ, which isn't calculated. Correlations that make electrons heavier are left out."], "structure": {"cell": {"a": 4.591, "c": 12.023}, "sites": [["Y", "2g", 0, 0, 0.3084], ["Ni", "1a", 0, 0, 0], ["In", "2e", 0, 0.5, 0.5], ["In", "2h", 0.5, 0.5, 0.306], ["In", "4i", 0, 0.5, 0.1207]], "relaxed_in": "r²SCAN", "starting_structure": "a calculated one from the Open Quantum Materials Database"}, "values": {"plasma_frequency_eV": 4.87, "rms_fermi_velocity_1e5_m_per_s": 7.33, "resistivity_times_mean_free_path_1e-16_ohm_m2": 16.3, "lowest_plasma_frequency_eV": 3.59, "highest_plasma_frequency_eV": 5.39, "resistivity_times_mean_free_path_along_best_axis_1e-16_ohm_m2": 13.6, "resistivity_times_mean_free_path_along_worst_axis_1e-16_ohm_m2": 27.1}, "ground_state": {"method": "r²SCAN", "program": "dft", "energy_above_hull_meV_per_atom": 0, "magnetic_order": "none"}, "notes_on_the_results": {"notes": ["The plasma frequency is 5.39 eV in the ab plane and 3.59 along c, with a root mean square of 4.87. On their own k-mesh, these sums have 0.39 states per eV and atom at the Fermi level.", "The resistivity times λ is 13.6 × 10⁻¹⁶ Ω m² in the ab plane and 27.1 along c, with a harmonic mean of 16.3."]}, "run_times": {"this_property": ["r²SCAN single point with band energies (11 atoms, 196 k-points, bands at 40 k-points): 21 s on 4 vCPUs (AMD EPYC).", "r²SCAN single point with band energies, 11 runs (11 atoms, 196 k-points): from 11 s (bands at 92 k-points) to 56 s (bands at 1,764 k-points) on 16 vCPUs (AMD EPYC), summing to 5.1 min.", "BoltzTraP2, band interpolation and Boltzmann transport, 5 runs (11 atoms): from 5 s (6 bands, 216 irreducible k-points) to 15 s (7 bands, 1,350 irreducible k-points) on 4 vCPUs (AMD EPYC), summing to 41 s.", "BoltzTraP2, band interpolation and Boltzmann transport (11 atoms, 7 bands, 3,528 irreducible k-points): 59 s on 32 vCPUs (AMD EPYC).", "Together these used 1.9 vCPU-hours."]}}